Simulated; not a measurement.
{"formula": "Ca3N2", "space_group": "Ia-3", "property": "band gap", "method": {"name": "HSE06, without phonons or spin–orbit coupling, but for the values that name the coupling", "program": "dft", "known_error": "In our tests on 150 semiconductors to which it gave 1 to 4 eV, HSE06 missed the measured gap by 0.3 eV on average, and was up to about 1 eV too narrow in ionic ones."}, "values": {"band_gap_eV": 2.05, "gap_type": "indirect", "valence_top_at": "H", "conduction_bottom_at": "Γ", "least_direct_gap_eV": 2.09, "least_direct_gap_at": "Γ", "band_gap_with_spin_orbit_eV": 2.05}, "measured": ["Measured: band gap 1.55 eV (α, anti-bixbyite)."], "structure": {"cell": {"a": 11.402}, "sites": [["Ca", "48e", 0.096, 0.1396, 0.6326], ["N", "8a", 0, 0, 0], ["N", "24d", 0.2893, 0, 0.25]], "relaxed_in": "r²SCAN", "starting_structure": "a calculated one from the Materials Project"}, "ground_state": {"method": "r²SCAN", "program": "dft", "energy_above_hull_meV_per_atom": 0, "band_gap_eV": 1.54, "magnetic_order": "none"}, "notes_on_the_results": {"notes": ["Spin–orbit coupling doesn't change the gap in r²SCAN on this structure, and so is taken not to change HSE06's."]}, "run_times": {"this_property": ["HSE06 single point with band energies (40 atoms, 3×3×3 k-mesh, bands at 3 k-points): 58 s on 32 vCPUs (AMD EPYC).", "r²SCAN+SOC single point with band energies (40 atoms, 3×3×3 k-mesh, with a search for the band edges over many further k-points): 34 s on 16 vCPUs (AMD EPYC).", "Together these used 40 vCPU-minutes.", "Of these, the runs added for a study of the band edges with spin–orbit coupling (methods run: r²SCAN+SOC) used 9.1 vCPU-minutes.", "A calculation may also rest on runs that weren't added for it."]}}